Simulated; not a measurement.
{"formula": "InSe2O5F", "space_group": "C222_1", "property": "refractive index and optical absorption", "method": {"name": "r²SCAN by independent particles, moved to HSE06's gap, without excitons, local fields, phonons or spin–orbit coupling", "program": "dft", "known_error": "In our tests on 54 crystals with direct gaps over 1.2 eV, it missed the refractive index measured below the gap by 3% on average, while Abbe numbers were about a quarter too high, and absorption near the edge was often only half the measured."}, "notes": ["Coordinates of k are in the reciprocal axes of the conventional cell.", "The remaining notes are on the crystal's structure and ground state.", "The gap in r²SCAN is typically 20 to 30% too narrow, by our tests."], "values": {"refractive_index_at_long_wavelengths": 1.84, "electronic_permittivity": 3.4, "refractive_index_at_589_nm": 1.88, "refractive_index_at_589_nm_by_polarisation": {"along a": 1.86, "along b": 1.88, "along c": 1.9}, "birefringence_at_long_wavelengths": 0.043, "birefringence_at_589_nm": 0.045, "abbe_number": 32, "onset_of_direct_absorption_at_1_per_μm_eV": 5.03, "onset_above_band_gap_eV": 0.24, "onset_of_direct_absorption_at_10_per_μm_eV": 5.12, "direct_absorption_at_589_nm_per_μm": 0, "efficiency_of_an_ideal_solar_cell_0.5_μm_thick_by_direct_absorption_percent": 0.0}, "structure": {"cell": {"a": 7.195, "b": 11.525, "c": 12.822}, "sites": [["In", "8c", 0.1434, 0.1046, 0.3779], ["Se", "8c", 0.0697, 0.2541, 0.6042], ["Se", "8c", 0.2047, 0.4665, 0.3496], ["O", "8c", 0.0169, 0.228, 0.4786], ["O", "8c", 0.0684, 0.0248, 0.8781], ["O", "8c", 0.1285, 0.4044, 0.5795], ["O", "8c", 0.1412, 0.2719, 0.8428], ["O", "8c", 0.1942, 0.4973, 0.2227], ["F", "4a", 0.7481, 0, 0], ["F", "4b", 0, 0.1816, 0.25]], "relaxed_in": "r²SCAN", "starting_structure": "a guess, made by putting other elements into another crystal's structure, and relaxing or resizing it with learned potentials"}, "ground_state": {"method": "r²SCAN", "program": "dft", "energy_above_hull_meV_per_atom": 0, "magnetic_order": "none"}, "notes_on_the_results": {"notes": ["Every transition is moved up by 0.98 eV, which makes the least direct gap 4.98 eV, as in HSE06. The band gap in HSE06 is 4.79 eV, and without phonons nothing is absorbed between the two.", "The transition across r²SCAN's least direct gap, at a point near k = (0.16, 0.98, 0), is weak: its Kane energy 2|p|²/m is 0.08 eV, as a mean over polarisations (0.23 along a, 0.00 along b and 0.00 along c). The first transition at that point whose mean Kane energy is 1 eV or more lies 1.11 eV higher.", "Some polarisation reaches 1 per μm at 5.00 eV, and at 5.12 eV all of them do, a spread of 0.12 eV. By axis, it is first reached at 5.00 eV along a, 5.03 eV along b and 5.12 eV along c.", "Up to 12 eV, the mean ε₂, smoothed by 0.1 eV, has peaks of 3.7 at 6.6 eV, 3.8 at 7.3 eV and 3.1 at 11.7 eV.", "The onsets share the error of HSE06's gap. In our tests on crystals other than halides to which it gave 4 to 6 eV, HSE06 missed 14 measured band gaps by 0.4 eV on average, nearly always too narrow, and 28 edges of absorption by as much, either way."]}, "run_times": {"this_property": ["HSE06 single point with band energies (36 atoms, 16 k-points, bands at 4 k-points): 55 s on 16 vCPUs (AMD EPYC).", "r²SCAN single point with independent-particle optics (36 atoms, 32 k-points, 276 bands, k·p interpolation between the k-points): 3.5 min on 4 vCPUs (AMD EPYC).", "r²SCAN single point with independent-particle optics (36 atoms, 32 k-points, 1 k-point for the optics, 64 empty bands): 94 s on 4 vCPUs (AMD EPYC).", "Together these used 35 vCPU-minutes."]}}